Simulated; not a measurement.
{"formula": "RbDy2CuS4", "space_group": "Cmcm", "property": "refractive index and optical absorption", "method": {"name": "r²SCAN by independent particles, moved to HSE06's gap, without excitons, local fields, phonons or spin–orbit coupling", "program": "our DFT code", "known_error": "We have no test with 4f electrons held in the core, and in our tests on 54 other crystals with direct gaps over 1.2 eV, it missed the refractive index measured below the gap by 3% on average."}, "notes": ["The 4f electrons of Dy are held in the core, so every transition from or to them is missing, and the real crystal can absorb light below these onsets.", "The onsets share the error of HSE06's gap. In our tests on 80 compounds of Cu or Ag, HSE06 missed the measured gap by 0.35 eV on average, and was usually too narrow.", "Coordinates of k are in the reciprocal axes of the conventional cell.", "The remaining notes are on the crystal's structure and ground state.", "Dy is calculated as trivalent, with its 4f electrons held in the core, so their moment and levels are left out. Its PAW file is pslibrary's, regenerated with an added f projector that was set by agreement with VASP.", "r²SCAN puts Cu's and Ag's filled d levels too high, so such a compound's gap is typically 0.6 to 1.1 eV too narrow, and can close."], "caution": "Some of these results are doubtful; see the notes after them.", "structure": {"cell": {"a": 3.967, "b": 13.692, "c": 13.725}, "sites": [["Rb", "4c", 0, 0.1071, 0.25], ["Dy", "8f", 0, 0.3657, 0.062], ["Cu", "4c", 0, 0.834, 0.25], ["S", "4a", 0, 0, 0], ["S", "4c", 0, 0.424, 0.25], ["S", "8f", 0, 0.2601, 0.609]], "relaxed_in": "r²SCAN", "starting_structure": "a calculated one from the Alexandria database"}, "values": {"refractive_index_at_long_wavelengths": 2.36, "electronic_permittivity": 5.55, "refractive_index_at_589_nm": 2.51, "refractive_index_at_589_nm_by_polarisation": {"along a": 2.52, "along b": 2.43, "along c": 2.58}, "birefringence_at_long_wavelengths": 0.126, "birefringence_at_589_nm": 0.152, "abbe_number": null, "onset_of_direct_absorption_at_1_per_μm_eV": 2.53, "onset_above_band_gap_eV": 0.58, "onset_of_direct_absorption_at_10_per_μm_eV": 3.71, "direct_absorption_at_589_nm_per_μm": 0, "efficiency_of_an_ideal_solar_cell_0.5_μm_thick_by_direct_absorption_percent": 9.8}, "ground_state": {"method": "r²SCAN", "program": "our DFT code", "energy_above_hull_meV_per_atom": 0, "magnetic_order_without_4f_moments": "none"}, "notes_on_the_results": {"notes": ["Every transition is moved up by 0.80 eV, which makes the least direct gap 2.11 eV, as in HSE06. The band gap in HSE06 is 1.95 eV, and without phonons nothing is absorbed between the two.", "The transition across r²SCAN's least direct gap, at the zone-boundary point k = (0, 1, 0), is forbidden or nearly so: its Kane energy 2|p|²/m is under 0.01 eV. The first transition at that point whose mean Kane energy is 1 eV or more lies 1.61 eV higher.", "Direct absorption that is under 1 per μm, but can still matter in a thick piece, begins at the least direct gap of 2.11 eV.", "Some polarisation reaches 1 per μm at 2.21 eV, but from 2.79 to 3.31 eV none does, and only at 3.46 eV do they all. By axis, it is first reached at 2.39 eV along a, 2.21 eV along b and 3.46 eV along c. In between, the strongest absorption falls back to 0.62 per μm, at 3.24 eV.", "Up to 9 eV, the mean ε₂, smoothed by 0.1 eV, has peaks of 7.6 at 4.3 eV and 6.7 at 8.7 eV.", "The mean index rises by 0.1007 from 656 to 486 nm, for an Abbe number of 15.0, which doesn't count, since the crystal absorbs at or near those wavelengths.", "Sunlight (AM1.5G) offers 15.7 mA/cm² above the band gap of 1.95 eV, of which a film 500 nm thick on a mirror, with no reflection at its front, absorbs 6.5 by direct transitions. With only the radiative loss of a perfect absorber with that gap, a film's efficiency would be 9.8%.", "A weaker band lies below the main absorption, and the onset at 1 per μm may be either's."]}, "run_times": {"this_property": ["Our DFT code, HSE06 single point with band energies (16 atoms, 40 k-points, bands at 2 k-points): 4.2 min on 16 vCPUs (Intel Xeon).", "Our DFT code, r²SCAN single point with independent-particle optics (16 atoms, 48 k-points, 24-point k-mesh for the optics, 164 bands, k·p interpolation between the k-points): 3.1 min on 4 vCPUs (Intel Xeon).", "Our DFT code, r²SCAN single point with independent-particle optics (16 atoms, 48 k-points, 1 k-point for the optics, 44 empty bands): 49 s on 4 vCPUs (Intel Xeon).", "Together these used 82 vCPU-minutes."]}}